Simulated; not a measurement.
{"formula": "CsKMo3O10", "space_group": "P-1", "property": "relaxed structure and formation energy", "method": {"name": "r²SCAN", "program": "dft", "known_error": "On oxides and halides in our tests, it missed measured formation enthalpies by 0.07 eV per atom and volumes by 1% on average. Its competing phases and elements may have used any of our builds. Put on one zero, their energies agreed within 0.13 meV per atom in nine of ten, but about one magnetic run in fifty ended in another state."}, "notes": ["A learned potential took the relaxation's first steps, and DFT finished it. No distortion of lower symmetry was looked for, except any that an order of spins or orbitals brings, so the crystal may be unstable against one.", "The hull is built from a list of measured and predicted phases of these elements, in the same method. Most of those were relaxed by a learned potential and then loosely by DFT, which in a few left the potential's cell as it was.", "In our tests the cohesive energies of 22 transition metals missed by 0.4 eV per atom on average, and a compound carries its elements' errors in proportion.", "A label such as Mo1 counts that element's sites, in the structure's order.", "The formation energy is relative to bcc Cs, bcc K, bcc Mo and O₂ molecules.", "Our list of phases has no other structure of this formula, so none was compared.", "In a wide-gap oxide of Ti, V, Nb, Ta, Mo or W, the gap in r²SCAN is typically 0 to 15% below the measured edge of absorption, by our tests."], "structure": {"cell": {"a": 8.251, "b": 8.356, "c": 8.532, "alpha": 64.23, "beta": 86.19, "gamma": 74.15}, "sites": [["Cs", "2i", 0.1895, 0.2676, 0.4143], ["K", "2i", 0.3443, 0.526, 0.7756], ["Mo", "2i", 0.0509, 0.1988, 0.9623], ["Mo", "2i", 0.2723, 0.8342, 0.3072], ["Mo", "2i", 0.4656, 0.9317, 0.8574], ["O", "2i", 0.0857, 0.3769, 0.774], ["O", "2i", 0.0954, 0.8981, 0.1299], ["O", "2i", 0.0997, 0.6933, 0.9421], ["O", "2i", 0.1491, 0.8517, 0.4715], ["O", "2i", 0.2389, 0.1246, 0.1115], ["O", "2i", 0.2506, 0.0317, 0.814], ["O", "2i", 0.3442, 0.6, 0.372], ["O", "2i", 0.4536, 0.9065, 0.3594], ["O", "2i", 0.4805, 0.843, 0.0964], ["O", "2i", 0.491, 0.269, 0.1692]], "relaxed_in": "r²SCAN", "before_relaxation": {"source": "a measured one from the Crystallography Open Database", "space_group": "P-1", "cell": {"a": 8.195, "b": 8.224, "c": 8.36, "alpha": 63.93, "beta": 85.77, "gamma": 74.33}, "sites": [["Cs", "2i", 0.19, 0.2695, 0.4136], ["K", "2i", 0.3456, 0.5218, 0.7758], ["Mo", "2i", 0.0503, 0.1986, 0.9645], ["Mo", "2i", 0.2722, 0.8352, 0.3098], ["Mo", "2i", 0.4663, 0.9315, 0.8555], ["O", "2i", 0.0845, 0.3751, 0.7697], ["O", "2i", 0.0951, 0.9, 0.1319], ["O", "2i", 0.1007, 0.692, 0.9397], ["O", "2i", 0.1463, 0.857, 0.4741], ["O", "2i", 0.2373, 0.1315, 0.1122], ["O", "2i", 0.2551, 0.0266, 0.8093], ["O", "2i", 0.3375, 0.6011, 0.3831], ["O", "2i", 0.4536, 0.9041, 0.3681], ["O", "2i", 0.4743, 0.8459, 0.1007], ["O", "2i", 0.4888, 0.2756, 0.165]]}}, "values": {"formation_energy_eV_per_atom": -2.22, "energy_above_hull_meV_per_atom": 0, "cohesive_energy_eV_per_atom": 5.34, "band_gap_eV": 3.71, "gap_is_direct": false, "least_direct_gap_eV": 3.75, "density_g_per_cm3": 4.05, "volume_Å3_per_atom": 16.95, "magnetic_order": "none", "dimensions_of_bonding": 3, "is_polar": false, "nearest_neighbours_Å": {"Mo–O": 1.71, "K–O": 2.66, "Cs–O": 3.04}, "neighbours": {"Cs": "10 O at 3.04 to 3.56 Å [1 more O at 3.84 Å]", "K": "8 O at 2.66 to 3.22 Å [1 more O at 3.62 Å]", "Mo1": "6 O (5 at 1.71 to 2.22 and 1 at 2.50 Å) [MoO₆ octahedron, uneven bonds, angles 71 to 106°]", "Mo2 and Mo3": "6 O (4 at 1.71 to 1.97 and 2 at 2.22 to 2.39 Å) [MoO₆ octahedron, uneven bonds, angles 70 to 107°]", "O1": "1 Mo at 1.72 Å, 1 K at 2.75 Å and 2 Cs at 3.04 and 3.56 Å", "O2": "3 Mo (1 at 1.97, 1 at 1.99 and 1 at 2.22 Å)", "O3": "1 Mo at 1.71 Å and 1 K at 2.80 Å", "O4": "1 Mo at 1.71 Å, 1 K at 2.96 Å and 2 Cs at 3.17 and 3.40 Å", "O5": "3 Mo (1 at 1.86, 1 at 2.22 and 1 at 2.36 Å) and 1 Cs at 3.25 Å", "O6": "2 Mo at 1.73 and 2.50 Å (128° apart) and 1 Cs at 3.10 Å", "O7": "1 Mo at 1.72 Å, 2 K at 2.92 and 3.22 Å and 1 Cs at 3.24 Å", "O8": "2 Mo at 1.90 and 1.96 Å (110° apart) and 2 Cs at 3.24 and 3.40 Å", "O9": "3 Mo (1 at 1.84, 1 at 2.24 and 1 at 2.39 Å) and 1 K at 2.76 Å", "O10": "1 Mo at 1.73 Å, 2 K at 2.66 and 3.19 Å and 1 Cs at 3.14 Å"}, "shortest_distances_of_other_pairs_Å": {"Mo–Mo": 3.16, "K–Mo": 3.67, "Cs–Mo": 3.97}, "lowest_mixture_of_other_formulas": [{"formula": "Cs2Mo3O10", "space_group": "C2/c", "share_of_atoms": 0.5, "formation_energy_eV_per_atom": -2.223, "structure_is_from": "the Materials Project"}, {"formula": "K2Mo4O13", "space_group": "Pbca", "share_of_atoms": 0.317, "formation_energy_eV_per_atom": -2.191, "structure_is_from": "the Materials Project"}, {"formula": "K2Mo2O7", "space_group": "P-1", "share_of_atoms": 0.183, "formation_energy_eV_per_atom": -2.25, "structure_is_from": "the Materials Project"}], "energy_above_that_mixture_meV_per_atom": -2}, "measured": ["Measured at an unlisted temperature: a = 8.195 Å, b = 8.224 Å, c = 8.360 Å, α = 63.93°, β = 85.77° and γ = 74.33° (Han et al., New Journal of Chemistry, 2018; COD 7057442). The relaxed volume is 4.5% larger. In the measured cell, the relaxed fractional coordinates put every atom within 0.11 Å of its measured place.", "Measured: volume 16.22 Å³/atom (293 K, diffraction)."], "notes_on_the_results": {"notes": ["Through its 6 O, Mo1 shares edges with 2 Mo, and corners with 3 Mo (Mo–O–Mo 128 to 147°). Through its 6 O, Mo2 shares a face with 1 Mo, an edge with 1 Mo, and corners with 2 Mo (Mo–O–Mo 133 to 145°). Through its 6 O, Mo3 shares a face with 1 Mo, an edge with 1 Mo, and corners with 3 Mo (Mo–O–Mo 128 to 147°). That count leaves out Cs and K.", "No moments survive from a start with parallel spins.", "The band gap is indirect, from the zone-boundary point k = (0, 0, 0.5) to a point near k = (0.33, −0.27, 0). The least direct gap lies at Γ. Here k is in the reciprocal axes of the conventional cell."]}, "run_times": {"relaxation_and_ground_state": ["The learned potential PET-MAD, first guess at the structure, which DFT may not use (30 atoms): 27 s on 4 vCPUs (AMD EPYC).", "r²SCAN single point, 2 runs (30 atoms): 15 s (3×3×3 k-mesh, spin-polarised) and 21 s (80 k-points) on 16 vCPUs (AMD EPYC).", "r²SCAN relaxation (30 atoms, 3×3×3 k-mesh, 7 steps): 19 s on 16 vCPUs (AMD EPYC).", "r²SCAN single point with band energies, 2 runs (30 atoms, 3×3×3 k-mesh): 16 s (bands at 29 k-points) and 28 s (bands at 107 k-points) on 16 vCPUs (AMD EPYC).", "Together these used 28 vCPU-minutes."]}}